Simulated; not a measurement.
{"formula": "MgF2", "space_group": "P4_2/mnm", "property": "a dopant's or impurity's charge states, levels and formation energy", "of": {"defect": "interstitial Zn"}, "series": ["Guests between the atoms in MgF2 (P4_2/mnm)", "Zn between the atoms in different crystals"], "results": {"r²SCAN": {"method": {"name": "r²SCAN supercell at one k-point, searched from several starting structures in PBEsol, corrected for its size, and set against HSE06's band edges, with the energies of the states that are stable or nearly so from a larger supercell of 192 atoms", "program": "VASP 6.6.1 for the supercells and the alignment of the band edges, and our DFT code for the host's permittivities, gap in HSE06 and competing phases, with our own scripts for the search, the relaxations and the size correction", "known_error": "As it's run here, against 10 measured levels of interstitials (all in Si or Ge), this method was 0.08 eV off on average, or 7% of the gap (18% at worst), where guessing mid-gap is 27% off. Any that it didn't find in the gap (2) count as at its edge. That passed our mark. The tests of the method as it's run here weren't blind: the calculation, and our rules for which values count, were refined after results on those cases had been seen, though nothing was fitted to them. Formation energies were checked only for 8 interstitial 3d metals in Si, and were 0.43 eV (16%) from measured ones on average, and mostly too low.", "formation_energies": "They are VASP's, all lowered by 0.16 eV, which is our DFT code's difference from it on single points at a charge of +2, each with its own elements. That is because VASP's PAW files here are lighter. At a charge of 0 the shifted energy still lies about 0.14 eV below our DFT code's."}, "values": {"host_band_gap_in_HSE06_eV": 9.47, "further_charges_may_be_stable": true, "transition_levels": [{"charges": "+2/0", "above_valence_band_eV": 6.48, "below_conduction_band_eV": 2.99}], "formation_energy_with_fermi_level_at_valence_band_top_eV": {"+2": -7.34, "+1": -0.73, "0": 5.62}, "growth_for_these_energies": {"favours_the_defect": "most", "chemical_potentials_from_elements_at_0_K_eV": {"Zn": 0.0}, "in_equilibrium_with": ["elemental Zn"]}, "capture_of_a_carrier": {"charge_before": 0, "captures": "hole", "zero_phonon_line_eV": 6.35, "relaxation_energy_eV": 2.2, "mean_phonon_energy_meV": 49, "huang_rhys_factor": null, "classical_barrier_to_nonradiative_capture_eV": 1.95, "emission_peak_if_radiative_eV": 4.15, "emission_width_at_300_K_eV": 0.9}}, "bader_charges": {"method": "Bader's partition of r²SCAN's density in our DFT code, on VASP's structures and spins, in units of e. They are usually much smaller than formal charges.", "by_the_cell's_charge": {"0": {"guest": 0.15, "nearest_neighbours": [{"element": "Mg", "count": 4, "mean_charge": 1.78}, {"element": "F", "count": 5, "mean_charge": -0.91, "in_the_perfect_crystal": -0.9}]}}}, "g0w0": {"method": "Our DFT code ran G₀W₀ from r²SCAN, without spin–orbit coupling, on the host's own cell, with a k-mesh of 5×3×3, and on the defect's closed shells, with the supercell's 78 sites and one k-point. A closed shell's quasiparticle gives the level with the atoms held, and our own code corrects that for the cell's size, taking its charge as a point. VASP's energy of the relaxation that follows is added where an electron leaves, and subtracted where one arrives. A level that takes several electrons at once is the mean of its steps. These levels weren't converged in the cell's size or checked against measurements, and a d or f level can depend strongly on the functional from which G₀W₀ starts.", "host's_gap_eV": 12.54, "levels": {"(+2/0)": {"r²SCAN's_level_as_percent_of_HSE06's_gap": 68, "G₀W₀'s_level_above_its_valence_band_eV": 8.52, "as_percent_of_its_gap": 68, "steps": [{"from_charge": 2, "to_charge": 1, "G₀W₀'s_level_with_the_atoms_held_eV": 10.48, "change_in_a_larger_supercell_eV": 0.1}, {"from_charge": 0, "to_charge": 1, "G₀W₀'s_level_with_the_atoms_held_eV": 6.12, "r²SCAN's_relaxation_energy_eV": 2.2, "change_in_a_larger_supercell_eV": -0.05}]}}}}, "HSE06": {"method": {"name": "HSE06 supercell at one k-point, with the atoms relaxed from where r²SCAN left them after a search in PBEsol, and also from where the other hybrid did, and corrected for its size, with r²SCAN's changes of energy in a larger supercell of 192 atoms", "program": "Our DFT code, after the semilocal runs in VASP 6.6.1, with our own scripts for the search, the relaxations and the size correction", "known_error": "As it's run here, against 9 measured levels of interstitials (all in Si or Ge), this method was 0.13 eV off on average, or 12% of the gap (28% at worst), where guessing mid-gap is 26% off. Any that it didn't find in the gap (2) count as at its edge. That missed our pass mark, since it lacked over a fifth of the levels. It gave no value for 1 more. The tests of the method as it's run here weren't blind: the calculation, and our rules for which values count, were refined after results on those cases had been seen, though nothing was fitted to them."}, "values": {"host_band_gap_eV": 9.47, "further_charges_may_be_stable": true, "transition_levels": [{"charges": "+2/0", "above_valence_band_eV": 6.65, "below_conduction_band_eV": 2.82}]}}, "DD-RSH-CAM": {"method": {"name": "DD-RSH-CAM supercell at one k-point, with the atoms relaxed from where r²SCAN left them after a search in PBEsol, and also from where the other hybrid did, and corrected for its size, with r²SCAN's changes of energy in a larger supercell of 192 atoms", "program": "Our DFT code, after the semilocal runs in VASP 6.6.1, with our own scripts for the search, the relaxations and the size correction", "known_error": "As it's run here, against 9 measured levels of interstitials (all in Si or Ge), this method was 0.23 eV off on average, or 20% of the gap (54% at worst), and mostly too high, where guessing mid-gap is 26% off. Any that it didn't find in the gap (2) count as at its edge. That missed our pass mark, since it lacked over a fifth of the levels. It gave no value for 1 more. The tests of the method as it's run here weren't blind: the calculation, and our rules for which values count, were refined after results on those cases had been seen, though nothing was fitted to them."}, "values": {"host_band_gap_eV": 14.21, "further_charges_may_be_stable": true, "transition_levels": [{"charges": "+2/+1", "above_valence_band_eV": 10.3, "below_conduction_band_eV": 3.91}, {"charges": "+1/0", "above_valence_band_eV": 10.92, "below_conduction_band_eV": 3.3}]}}}, "formation_energy_from_the_elements_in_mid_gap": {"about": "The guest comes from its element at 0 K, and any atom that it replaces returns to its own, so no compound limits their chemical potentials. The Fermi level is in the middle of HSE06's gap, and each method has its own lowest charge there. The elements have r²SCAN's structures and magnetic orders in each method, but for weak moments and moves worth under 0.05 eV, and any change that r²SCAN found in a larger supercell is added in each. Unless it's noted otherwise, the r²SCAN and rev-vdW-DF2 values are VASP's, shifted by our DFT code's difference from it on single points in r²SCAN. The HSE06 value comes from the same code and supercells as its levels, with no dispersion forces. The rev-vdW-DF2 value comes from single points in VASP on r²SCAN's structures and spins, at each charge within 0.5 eV of the lowest in r²SCAN. HSE06's and rev-vdW-DF2's formation energies haven't been checked against measurements.", "rev-vdW-DF2": {"program": "VASP, shifted towards our DFT code", "charge": 2, "energy_eV": 2.44}}, "explaining_quantities": {"about": "These are for the first supercell, and the charges that came out stable, except those whose energy is only an estimate. Each functional relaxes from the last one's structure, and stops once it's predicted to gain under 8 meV more (16 in r²SCAN, after its first step), so distances may be a few hundredths of an Å off its own minimum, or still the last one's. One k-point can split bonds that should be equal, by as much as 6% for a soft centre in a narrow gap, and so a splitting of that size doesn't show a real distortion. A guest's move off its site may be false too. Orbitals are Kohn–Sham ones at the supercell's one k-point, which misses the band edges, and count from that functional's own valence-band top with no correction for the cell's charge, so they aren't transition levels. The nearest atoms needn't all be bonded.", "host_band_edges_on_r²SCAN's_structure_with_the_mean_potentials_aligned": {"r²SCAN": {"valence_band_top_eV": 0.0, "conduction_band_bottom_eV": 8.05}, "HSE06": {"valence_band_top_eV": -1.13, "conduction_band_bottom_eV": 8.34}}, "host_static_permittivity_in_r²SCAN_principal_values": [4.6, 5.4, 5.4], "r²SCAN": {"moments_and_shares": "within VASP's atomic spheres", "by_charge": {"0": {"no_atom_moved_in_this_functional": true, "nearest_atoms_Å": {"F": [2.28, 2.32, 2.33, 2.78, 2.79], "Mg": [2.59, 2.61, 2.62, 2.62]}, "largest_move_of_a_host_atom_Å": 0.54, "the_cell's_moment_μB": 0, "highest_filled_orbital": {"eV": 4.72, "percent_on_the_guest": 52}, "lowest_empty_orbital": {"eV": 8.61, "percent_on_the_guest": 18}}}}, "HSE06": {"moments_and_shares": "Hirshfeld's and Voronoi's, in our DFT code", "by_charge": {"0": {"nearest_atoms_Å": {"F": [2.28, 2.3, 2.32, 2.33, 2.79, 2.8], "Mg": [2.59, 2.62, 2.63, 2.63]}, "largest_move_of_a_host_atom_Å": 0.54, "the_cell's_moment_μB": 0, "highest_filled_orbital": {"eV": 5.53, "percent_on_the_guest": 46}, "lowest_empty_orbital": {"eV": 10.04, "percent_on_the_guest": 10}}}}, "DD-RSH-CAM": {"moments_and_shares": "Hirshfeld's and Voronoi's, in our DFT code", "by_charge": {"+1": {"nearest_atoms_Å": {"F": [1.94, 1.98, 1.98, 2.11]}, "largest_move_of_a_host_atom_Å": 1.41, "the_cell's_moment_μB": 1, "moment_on_the_guest_μB": 0.45, "highest_filled_orbital": {"eV": 7.69, "percent_on_the_guest": 42}, "lowest_empty_orbital": {"eV": 13.22, "percent_on_the_guest": 33}}, "0": {"nearest_atoms_Å": {"F": [2.26, 2.3, 2.33, 2.34], "Mg": [2.62, 2.65, 2.66, 2.66]}, "largest_move_of_a_host_atom_Å": 0.53, "the_cell's_moment_μB": 0, "highest_filled_orbital": {"eV": 7.67, "percent_on_the_guest": 49}, "lowest_empty_orbital": {"eV": 14.74, "percent_on_the_guest": 12}}}}}, "structure": {"host": {"relaxed_in": "r²SCAN", "relaxed_by": "our DFT code", "cell": {"a": 4.619, "c": 3.045}, "sites": [["Mg", "2a", 0, 0, 0], ["F", "4f", 0.303, 0.303, 0]], "starting_structure": "a measured one from the Crystallography Open Database"}, "defect_in_r²SCAN": {"supercell_vectors_Å": [[9.239, 0.0, -3.045], [0.0, 4.619, -9.134], [4.619, 9.239, 0.0]], "the_16_nearest_atoms_from_the_guest_by_charge_Å": {"+2": [["F", 1.85, -0.2, 0.0], ["F", -0.77, 0.24, 1.68], ["F", -0.76, 0.25, -1.69], ["F", -1.06, -1.84, 0.0], ["F", -1.42, 2.43, 0.0], ["F", 1.11, 2.23, 1.46], ["F", 1.12, 2.23, -1.48], ["Mg", -2.21, -1.14, -1.61], ["Mg", -2.2, -1.15, 1.61], ["F", -2.98, -0.26, 0.0], ["F", 1.13, -2.4, 1.49], ["F", 1.12, -2.41, -1.51], ["Mg", 0.29, 3.16, -0.01], ["Mg", 2.63, -1.15, -1.57], ["Mg", 0.28, 1.24, 3.05], ["Mg", 2.68, -1.18, 1.54]], "0": [["F", -1.26, 1.73, -0.78], ["F", -1.72, -1.2, 0.91], ["F", 1.25, -1.79, -0.78], ["F", 1.71, 1.26, 0.95], ["Mg", 2.48, -0.03, -0.72], ["Mg", -0.02, -2.46, 0.86], ["Mg", -2.52, 0.02, -0.73], ["Mg", 0.01, 2.47, 0.87], ["F", -1.44, -0.92, -2.19], ["F", 1.43, 0.93, -2.2], ["F", -0.92, 1.4, 2.32], ["F", 0.89, -1.4, 2.34], ["Mg", -0.02, 2.34, -2.23], ["Mg", 0.0, -2.36, -2.23], ["Mg", 2.32, 0.03, 2.38], ["Mg", -2.37, -0.01, 2.37]]}}}, "notes": {"on all the methods": ["Charges from +2 to 0 were calculated, in a supercell of 78 atoms whose images lie 9.7 Å apart. There, at one mean-value k-point, away from Γ, VASP relaxed 34 defect structures with PBEsol, and then, with r²SCAN, the best at each charge that the defect held. A relaxation stops, often at its first step in the second functional, once it is predicted to gain under 4 meV more in the first or 8 meV in the second (16 after its first step), and that gain is counted. One that runs out of steps may have up to 50 meV left. The size correction (after Kumagai and Oba) uses a static permittivity of 4.6 to 5.4 by axis. Of the structures in PBEsol, 20 began from random places, at charges of +2, +1 and 0. Where PBEsol left other forms near the best there, the lowest few were relaxed in r²SCAN too. Last, three in PBEsol began from the best structure of a nearby charge. That stage, with its finds carried to nearby charges, lowered the first supercell's own state by 0.27 eV at +2 and 0.21 eV at +1.", "No run was made at a negative charge, since the search stops where PBEsol shows no level of the defect's own for more electrons, so such a state isn't ruled out.", "Only its likeliest places and some random ones were calculated, so a lower one may have been missed.", "A guest that takes a host atom's site, and leaves that atom between the others, can count as this defect too, but the search often misses such forms. The values aren't compared with those of the two as separate defects, which may cost less.", "At a charge of +2 it has pushed one Mg so far that it may have taken that atom's site, and left that atom as the interstitial. The two may then cost less apart.", "Only the nearest neighbours are listed, so longer bonds may be left out.", "Every value leaves out spin–orbit coupling, which in r²SCAN hardly changes the host's gap.", "The host was relaxed with its symmetry kept. On a coarser k-mesh that both codes took, VASP's gap with the supercell's PAW files differs from our DFT code's in HSE06 by −0.035 eV (−0.4%), and in DD-RSH-CAM by −0.087 eV (−0.6%). The conduction-band bottom is set by our DFT code's gap, so depths below it from VASP's cells would change by as much against VASP's own.", "DD-RSH-CAM's share of exact exchange comes from the electronic permittivity in r²SCAN, and wasn't made self-consistent. Fitted to the screening in the random-phase approximation on r²SCAN's bands, its inverse range is 1.53 Å⁻¹.", "The search can still miss a lower structure. In 91 settled defects of a random sample, twelve further random starting structures at each charge that they held lowered the least energy at some Fermi level by over 0.1 eV in 11, in r²SCAN's first supercell. The median of those falls was 0.4 eV (17% of the gap), and the largest 1.9 eV. Counting unstable charges too, 27 of 424 states fell by over 0.1 eV. This record's values include no such further random structures.", "At a charge of +2 and +1, the stage with random starts replaced the search's earlier state, for a gain of under 0.5 eV. That earlier state didn't go on to any larger supercell or hybrid, where it could be the lower. ", "To scale any error here, 0.1 eV is 1.1% of this crystal's gap in HSE06. The tests and other runs of ours that the methods' notes cite mostly used earlier builds of the programs."], "on r²SCAN": ["Aligned by the mean electrostatic potential, HSE06's valence-band top lies 1.13 eV below r²SCAN's, and its conduction-band bottom 0.29 eV above r²SCAN's, whose gap is 8.05 eV with the supercell's settings. Unless it is said below, a deep level stays put while those edges move, so its depth changes by that edge's shift.", "With r²SCAN, VASP also relaxed the states that are stable or nearly so in a larger supercell, of 192 atoms whose images lie 13.1 Å apart, and corrected them likewise. That changed their energies by −0.07 eV at +2, +0.02 eV at +1 and −0.03 eV at 0. The results include those changes, while the structures and the relaxation that follows a capture are the first cell's. Any other charge takes the change of the nearest one that was repeated. Counting from the valence-band top, the first cell alone gave (+2/0) at 6.46 eV.", "The level (+2/0) takes more than one electron at once (negative U), and there the charge +1 lies 0.13 eV higher.", "At a charge of 0, it has 5 F at 2.28 to 2.78 Å and 4 Mg at 2.59 to 2.62 Å.", "At a charge of 0 the defect can capture a hole from the valence-band top, which frees 6.35 eV. The atoms then move, by 14.9 amu^½ Å in mass-weighted distance, and give 2.20 eV to phonons, so the emission peaks at 4.15 eV. Of that relaxation, 0.73 eV is the correction for the cell's size, mostly for the ions' polarisation beyond it. The motion and its forces are only those within the cell. By the forces that set off that motion, the phonons' mean energy is 49 meV. That makes the band 0.77 eV wide at half its height in the cold, and 0.90 eV at 300 K. The two states' parabolas cross 2.0 eV up, which is the classical barrier to capture without light. Any error in HSE06's gap passes into these energies. This capture is at the level (+1/0), 6.35 eV above the valence-band top and 3.11 eV below the conduction-band bottom. That isn't among the levels above, since the state at a charge of +1 misses being stable by 0.13 eV where it comes nearest. In that state, with one unpaired electron and 54% of the atoms' spin on one Zn, it has 4 F at 1.97 to 2.35 Å, and one Mg atom has moved 1.6 Å away from it. Stiff modes rule the phonons' mean energy, and far softer ones the atoms' motion, so that Huang–Rhys factor can't be trusted. The hole is taken from its band's edge, though by this method it first traps itself in this crystal, by 1.42 eV, which would lower the zero-phonon line by as much. In our tests of an earlier version of this method in GaN, emission peaks were 0.15 to 0.9 eV too low, or 4 to 26% of its gap.", "With the Fermi level less than 3.67 eV above the valence-band top its energy is below zero, so it would form until it had pushed the Fermi level back.", "The size correction reaches 1.7 eV in the first supercell, so the energy at a charge of +2 is less sure. HSE06 often makes so wide a gap too narrow, by a few tenths of an eV or, in the widest, by over 2 eV, so levels may lie further from one edge or both than is given, and one just inside the true gap may be missed. The edges' error also passes into the formation energies of charged states, and of those with a shallow or localised carrier.", "The chemical potentials rest on energies at 0 K in r²SCAN, by our DFT code, of the elements, the host and any competing phases, each relaxed within its symmetry and searched for lower magnetic states in small cells. Those phases were picked from lists of known and predicted crystals by earlier calculations and learned potentials' estimates, so one may have been missed. Unmeasured cells that seem to be only the host with a little of the guest weren't counted."], "on HSE06": ["Our DFT code then relaxed the perfect cell and four of the defect's structures in HSE06, on the same lattice. The perfect cell's atoms hardly moved. The valence-band top and the gap of 9.47 eV are HSE06's by our DFT code for the crystal's own cell, whose atoms were relaxed likewise, but on a k-mesh and with its symmetry kept. That hardly changed the gap.", "At each structure's end our DFT code searched for a lower electronic state, with the net spin free. The atoms were held in that search, so it can miss a state that is lower only once they have moved. For the states that count it found none more than 0.03 eV lower.", "At a charge of +1 the defect was also relaxed from the structure and spin that it has in DD-RSH-CAM, which gave no clearly lower state that it holds tightly.", "With r²SCAN, VASP also relaxed the states that are stable or nearly so in a larger supercell, of 192 atoms whose images lie 13.1 Å apart, and corrected them likewise. That changed their energies by −0.07 eV at +2, +0.02 eV at +1 and −0.03 eV at 0. HSE06 wasn't run in that cell, and its energies at those charges are given the same changes. Any other charge takes the change of the nearest one that was repeated.", "As the Fermi level rises through the gap, the defect's charge goes from +2 to 0. (+2/0) lies 6.65 eV above the valence-band top and 2.82 eV below the conduction-band bottom. It takes more than one electron at once (negative U), and there the charge +1 lies 0.15 eV higher. No negative state was found to be stable in the gap.", "At a charge of 0, it has 4 F at 2.28 to 2.33 Å and 4 Mg at 2.59 to 2.63 Å.", "The defect's own relaxation in HSE06 gained 0.01 eV at +2, 0.01 eV at +1 and 0.01 eV at 0.", "The following capture's numbers are only for information, and aren't settled, since one of its two states isn't counted as stable. At a charge of 0 the defect can capture a hole from the valence-band top, which frees 6.50 eV. Of that relaxation, 0.73 eV is the correction for the cell's size, mostly for the ions' polarisation beyond it. The motion and its forces are only those within the cell. By the forces that set off that motion, the phonons' mean energy is 48 meV, and so the Huang–Rhys factor is 48. That makes the band 0.78 eV wide at half its height in the cold, and 0.91 eV at 300 K. The two states' parabolas cross 1.9 eV up, which is the classical barrier to capture without light. Any error in HSE06's gap passes into these energies. This capture is at the level (+1/0), 6.50 eV above the valence-band top and 2.97 eV below the conduction-band bottom. That isn't among the levels above, since the state at a charge of +1 misses being stable by 0.15 eV where it comes nearest. In that state, with one unpaired electron and 45% of the atoms' spin on one Zn, it has 4 F at 1.95 to 2.33 Å, and one Mg atom has moved 1.6 Å away from it.", "HSE06 often makes so wide a gap too narrow, by a few tenths of an eV or, in the widest, by over 2 eV, so levels may lie further from one edge or both than is given, and one just inside the true gap may be missed."], "on DD-RSH-CAM": ["Our DFT code then relaxed the perfect cell and four of the defect's structures in DD-RSH-CAM, on the same lattice. The perfect cell's atoms moved by up to 0.01 Å, which gained 0.03 eV, and the defect's structures were given the same moves beforehand. The valence-band top and the gap of 14.21 eV are DD-RSH-CAM's by our DFT code for the crystal's own cell, whose atoms were relaxed likewise, but on a k-mesh and with its symmetry kept. That widened the gap by 0.01 eV. DD-RSH-CAM's share of exact exchange falls from 100% at short range to 51% at long range, which is the inverse of the crystal's electronic permittivity, and is half way between at 0.3 Å.", "At each structure's end our DFT code searched for a lower electronic state, with the net spin free. The atoms were held in that search, so it can miss a state that is lower only once they have moved. For the states that count it found none more than 0.03 eV lower.", "At a charge of +1 the defect was also relaxed from the structure and spin that it has in HSE06, which gave no clearly lower state that it holds tightly.", "With r²SCAN, VASP also relaxed the states that are stable or nearly so in a larger supercell, of 192 atoms whose images lie 13.1 Å apart, and corrected them likewise. That changed their energies by −0.07 eV at +2, +0.02 eV at +1 and −0.03 eV at 0. DD-RSH-CAM wasn't run in that cell, and its energies at those charges are given the same changes. Any other charge takes the change of the nearest one that was repeated.", "No negative state was found to be stable in the gap.", "That puts (+2/0) 2.99 eV below HSE06's conduction-band bottom.", "At a charge of +1, with one unpaired electron and 64% of the atoms' spin on one Zn and one Mg, it has 4 F at 1.94 to 2.11 Å, and one Mg atom has moved 1.4 Å away from it. At a charge of 0, it has 4 F at 2.26 to 2.34 Å and 4 Mg at 2.62 to 2.66 Å.", "The defect's own relaxation in DD-RSH-CAM gained 0.12 eV at +2, 0.17 eV at +1 and 0.06 eV at 0.", "The atoms then move, by 5.4 amu^½ Å in mass-weighted distance, and give 3.20 eV to phonons, so the emission peaks at 7.10 eV. Of that relaxation, 0.91 eV is the correction for the cell's size, mostly for the ions' polarisation beyond it. The motion and its forces are only those within the cell. By the forces that set off that motion, the phonons' mean energy is 49 meV, and so the Huang–Rhys factor is 65. The two states' parabolas cross 3.9 eV up, which is the classical barrier to capture without light. Any error in DD-RSH-CAM's gap passes into these energies. Stiff modes rule the phonons' mean energy, so the Huang–Rhys factor is a lower bound. This hybrid's light, as it's calculated here, wasn't checked against measurement.", "In our tests on seven alkali halides, DD-RSH-CAM's gap was within 0.45 eV of the measured one in five, and 0.8 and 1.3 eV too wide in the two fluorides. So this gap may be too wide, and levels may lie nearer one edge or both than is given."]}, "run_times": ["HSE06 single point, with a search for lower states, in our DFT code, 2 runs (78 to 79 atoms): 225 to 261 s each on 8 vCPUs (AMD EPYC).", "HSE06 relaxation, with a search for lower states, in our DFT code, 6 runs (78 to 79 atoms): 119 to 658 s each on 8 vCPUs (AMD EPYC, Intel Xeon).", "HSE06 band edges of the host in our DFT code (6 atoms): 5 s on 16 vCPUs (AMD EPYC).", "HSE06 relaxation of the host's own cell in our DFT code (6 atoms): 10 s on 8 vCPUs (AMD EPYC).", "HSE06 band edges of the host in our DFT code (6 atoms): 11 s on 8 vCPUs (AMD EPYC).", "DD-RSH-CAM single point, with a search for lower states, in our DFT code, 2 runs (78 to 79 atoms): 172 to 546 s each on 8 vCPUs (AMD EPYC).", "DD-RSH-CAM relaxation, with a search for lower states, in our DFT code, 6 runs (78 to 79 atoms): 270 to 3,340 s each on 8 vCPUs (AMD EPYC, Intel Xeon).", "DD-RSH-CAM band edges of the host in our DFT code (6 atoms): 10 s on 16 vCPUs (AMD EPYC).", "DD-RSH-CAM relaxation of the host's own cell in our DFT code (6 atoms): 80 s on 8 vCPUs (Intel Xeon).", "DD-RSH-CAM band edges of the host in our DFT code (6 atoms): 14 s on 8 vCPUs (AMD EPYC).", "HSE06 single point of a reference in our DFT code (2 atoms): 28 s on 8 vCPUs (AMD EPYC).", "r²SCAN single point, with a search for lower states, in our DFT code, 3 runs (78 to 79 atoms): 30 to 89 s each on 8 vCPUs (AMD EPYC, Intel Xeon).", "r²SCAN single point of a reference in our DFT code (2 atoms): 10 s on 8 vCPUs (AMD EPYC).", "G₀W₀ of the host in our DFT code (6 atoms): 6 s on 16 vCPUs (AMD EPYC).", "G₀W₀ of a doped supercell in our DFT code, 2 runs (79 atoms): 158 to 168 s each on 16 vCPUs (Intel Xeon)."]}